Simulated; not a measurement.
{"material": "amorphous Si₀.₆Er₀.₄O₁.₈ on monolayer MoS₂", "family": "amorphous insulators on monolayer channels", "design": {"channel": "MoS2", "host": "Si", "guest": "Er", "share": 0.4, "nitrogen": 0}, "what": "one periodic stack of amorphous Si₀.₆Er₀.₄O₁.₈ and monolayer MoS₂, with two interfaces", "formula": "Er18Mo12H8O85S24Si27", "method": "A stack is periodic, with one perfect trigonal prismatic sheet of 12 formula units between the two faces of a film of the insulator. The film was melted and quenched alone by the learned potential PET-MAD, with every mass set to 25 u, and four hydrogens on each face, which extra anions balance (two H₂O in an oxide). Restraints kept it within 21 Å, the anions apart, and each hydrogen on an anion near its face. That potential, with D3's dispersion, laid the sheet on the film and set the stack's height. Then r²SCAN+rVV10 relaxed its atoms for up to about eight steps at Γ, and r²SCAN at one other k-point lined up the sheet and the film's middle by the potentials at their atoms. The insulator's edges are medians over 6 cells of the glass alone, which PET-MAD quenched and r²SCAN relaxed. They are from PBE0 with 1/ε∞ of exact exchange, in one snapshot of PET-MAD's zero-point and 300 K vibrations. The sheet is cut from the 2H crystal, as r²SCAN+rVV10 relaxes that. Its edges are the free sheet's in HSE06, each moved as spin–orbit coupling moves r²SCAN's. The code is our DFT code, but for the crystal, the spin–orbit shifts and the glass's ε∞, which are VASP's.", "check_against_measurements": {"summary": "This method failed its check, against 20 barriers for holes by photoemission on MoS₂ and WS₂ of one or more layers. A change of insulator was 1.31 eV off (root mean square), where 0.5 was allowed and predicting no change gives 1.28. The values were 1.0 eV off, and the worst, one each of TiO₂ and ZnO, 2.5 eV. Three changes of channel on silica were 0.95 eV off, against 0.57. Six conduction edges by internal photoemission were from 0.4 eV too low to 1.4 eV too high. These figures are from before hydrogen was tethered to the anions in the melt. The channel's gap, which the barrier for electrons subtracts, is unchecked, as are the density, the permittivity and the bonds.", "properties": {}}, "known_limit": "Where our DFT code holds a lanthanide's 4f shell in the core, it uses pslibrary's PAW files with an added f projector. That projector was set by agreement with VASP, so a repeat in VASP isn't wholly independent.", "caveats": ["The barriers rest on the dipoles of the film's faces, which the potential and the assumed amount of hydrogen set, and the standard errors leave that out. The potential feels no long-range field, and nothing keeps a film unpolarised. So a stack's barriers are for the film's middle, between faces whose own can differ by 2 eV. An insulator that is grown on a sheet may meet it quite differently, and its screening of the sheet's gap isn't included.", "A stack has a gap if r²SCAN gives it over 0.3 eV at its one k-point. The others are averaged in, and the mean is unsound if they are the majority.", "The learned potential treated Er as Y. DFT has Er with its 4f shell in the core, so the edges leave out any 4f levels.", "By our own rule, a cell is partly crystallised if its cations' strongest Bragg peak is over half a perfect crystal's. Glassy ones have 0.15 to 0.4 of it, and some lie between.", "The hybrid's gaps of these glasses can miss those of real films by about 2 eV either way. Silica's is 9.9 eV against a measured 8.9 (Afanas'ev and Stesmans, 2000).", "The quick quench leaves defects in some films, such as molecules of water, or silicon with under four anions."], "against_photoemission": "This very pair wasn't compared. In the check's SiO₂ on monolayer MoS₂, the insulator's conduction edge over the channel's valence edge is 1.41 eV above one group's measured value. In the check's SiO₂ on multilayer MoS₂, the insulator's conduction edge over the channel's valence edge is 0.97 eV above one group's measured value. This design may miss by another amount.", "this_stack": {"electron_barrier_ev": 1.851, "hole_barrier_ev": 3.538, "r2scan_gap_at_one_k_point_ev": 2.131}, "mean_of_all_stacks": {"electron_barrier_ev": 2.785, "hole_barrier_ev": 2.605, "percent_with_a_gap": 100.0}, "partly_crystallised": false, "strongest_bragg_peak_of_the_cations": 0.196, "closest_pair_across_without_hydrogen": {"atoms": "S–O", "angstrom": 3.11}, "hydrogens_on_no_anion": 0, "oxygens_with_two_or_more_hydrogens": 0, "silicons_with_under_four_anions": 0, "quench_ps": 14.1, "structure_from_learned_potential": {"lattice_angstrom": [[11.0, 0.0, 0.0], [-5.5, 9.526, 0.0], [0.0, 0.0, 27.8]], "sites_fractional": [["Mo", 0.1635, 0.6838, 0.0451], ["S", 0.8311, 0.3517, 0.9897], ["S", 0.8301, 0.3513, 0.1007], ["Mo", 0.3304, 0.0176, 0.0446], ["S", 0.998, 0.6846, 0.9889], ["S", 0.997, 0.6849, 0.1008], ["Mo", 0.1642, 0.1843, 0.0447], ["S", 0.8302, 0.8513, 0.9887], ["S", 0.8305, 0.8528, 0.1001], ["Mo", 0.3302, 0.5174, 0.0454], ["S", 0.9973, 0.1844, 0.9892], ["S", 0.9973, 0.1836, 0.1008], ["Mo", 0.4962, 0.8499, 0.0454], ["S", 0.1641, 0.5175, 0.9893], ["S", 0.1638, 0.5179, 0.1012], ["Mo", 0.4967, 0.3506, 0.0442], ["S", 0.1641, 0.0179, 0.9886], ["S", 0.1639, 0.0178, 0.1008], ["Mo", 0.6631, 0.6844, 0.0447], ["S", 0.3303, 0.3518, 0.9888], ["S", 0.3312, 0.3507, 0.1006], ["Mo", 0.8303, 0.0179, 0.0446], ["S", 0.4949, 0.6836, 0.9896], ["S", 0.4974, 0.684, 0.1013], ["Mo", 0.6629, 0.1834, 0.0448], ["S", 0.3299, 0.85, 0.9892], ["S", 0.3295, 0.8511, 0.101], ["Mo", 0.8306, 0.5186, 0.0449], ["S", 0.4971, 0.1838, 0.9885], ["S", 0.497, 0.1853, 0.1003], ["Mo", 0.9972, 0.8514, 0.0447], ["S", 0.664, 0.518, 0.9886], ["S", 0.6621, 0.5165, 0.0999], ["Mo", 0.998, 0.3508, 0.0453], ["S", 0.6623, 0.016, 0.9891], ["S", 0.6641, 0.0178, 0.1008], ["Si", 0.9473, 0.9942, 0.5314], ["Er", 0.1094, 0.0657, 0.2854], ["O", 0.985, 0.2766, 0.4847], ["O", 0.0155, 0.4782, 0.2958], ["O", 0.5799, 0.2265, 0.3926], ["O", 0.9045, 0.0872, 0.2778], ["Si", 0.174, 0.5565, 0.5402], ["O", 0.6792, 0.4654, 0.7708], ["Er", 0.4291, 0.3574, 0.6767], ["Si", 0.4255, 0.092, 0.2716], ["Si", 0.8277, 0.5686, 0.7455], ["O", 0.9855, 0.6866, 0.2472], ["O", 0.1939, 0.2884, 0.3099], ["Si", 0.6509, 0.7314, 0.5348], ["O", 0.9418, 0.0589, 0.3719], ["O", 0.3155, 0.5333, 0.8614], ["O", 0.0577, 0.9648, 0.7323], ["Si", 0.7038, 0.3987, 0.6588], ["O", 0.0825, 0.9994, 0.5558], ["O", 0.5681, 0.6952, 0.5846], ["O", 0.0313, 0.4643, 0.863], ["O", 0.8123, 0.8459, 0.5464], ["O", 0.1609, 0.2239, 0.6793], ["O", 0.6331, 0.057, 0.4663], ["O", 0.5805, 0.7115, 0.8846], ["O", 0.3377, 0.0034, 0.5391], ["O", 0.19, 0.5543, 0.7855], ["O", 0.7998, 0.6932, 0.1856], ["O", 0.3153, 0.9918, 0.8695], ["Si", 0.4161, 0.6333, 0.6097], ["O", 0.263, 0.1873, 0.4107], ["O", 0.5874, 0.7939, 0.4953], ["O", 0.7624, 0.4202, 0.8534], ["O", 0.5179, 0.2323, 0.8171], ["Si", 0.6108, 0.1394, 0.3511], ["O", 0.3125, 0.3184, 0.5263], ["O", 0.7973, 0.2368, 0.5514], ["Er", 0.0862, 0.7109, 0.3145], ["O", 0.4585, 0.7582, 0.6521], ["Si", 0.09, 0.5454, 0.7389], ["O", 0.6575, 0.8825, 0.4109], ["Si", 0.4846, 0.5969, 0.8436], ["O", 0.3979, 0.8278, 0.4486], ["Si", 0.6194, 0.3979, 0.8244], ["O", 0.1239, 0.2256, 0.763], ["O", 0.9311, 0.9457, 0.8147], ["Er", 0.4136, 0.0507, 0.4512], ["O", 0.5602, 0.284, 0.4802], ["O", 0.0803, 0.9035, 0.3356], ["O", 0.4329, 0.1124, 0.2138], ["O", 0.7913, 0.7415, 0.2781], ["O", 0.0819, 0.631, 0.5368], ["O", 0.1912, 0.9151, 0.4543], ["Er", 0.9591, 0.1459, 0.8331], ["Si", 0.7004, 0.191, 0.5982], ["O", 0.3046, 0.6474, 0.5767], ["O", 0.5673, 0.4458, 0.4077], ["Er", 0.0083, 0.2921, 0.3271], ["O", 0.5607, 0.1913, 0.5794], ["O", 0.5827, 0.2838, 0.694], ["O", 0.5826, 0.1666, 0.2963], ["Si", 0.2557, 0.8677, 0.83], ["O", 0.0024, 0.9323, 0.2247], ["O", 0.3615, 0.4691, 0.6217], ["O", 0.8093, 0.5396, 0.6879], ["Er", 0.8554, 0.1339, 0.428], ["O", 0.3322, 0.4658, 0.7195], ["Er", 0.2213, 0.3358, 0.4526], ["O", 0.1966, 0.6743, 0.7076], ["Si", 0.904, 0.7669, 0.232], ["Er", 0.5265, 0.3812, 0.5447], ["Si", 0.4179, 0.8633, 0.323], ["O", 0.4991, 0.6711, 0.7929], ["O", 0.3422, 0.1796, 0.6121], ["O", 0.7819, 0.3203, 0.6353], ["O", 0.375, 0.5214, 0.4108], ["Si", 0.9894, 0.869, 0.7822], ["O", 0.5295, 0.9629, 0.7079], ["Si", 0.6338, 0.3601, 0.4299], ["Si", 0.1639, 0.1265, 0.7278], ["O", 0.475, 0.9861, 0.3667], ["O", 0.6307, 0.5896, 0.5102], ["O", 0.2318, 0.7259, 0.8572], ["O", 0.9515, 0.5378, 0.7609], ["O", 0.342, 0.16, 0.2956], ["O", 0.2279, 0.5335, 0.4897], ["O", 0.9538, 0.1281, 0.5628], ["O", 0.0836, 0.3953, 0.5678], ["Si", 0.7123, 0.611, 0.3177], ["O", 0.3248, 0.1669, 0.7285], ["O", 0.3432, 0.9207, 0.284], ["O", 0.6503, 0.035, 0.6199], ["O", 0.9547, 0.0203, 0.4745], ["O", 0.5368, 0.4773, 0.8448], ["O", 0.7632, 0.1575, 0.3574], ["Er", 0.3893, 0.3433, 0.3461], ["O", 0.3665, 0.9022, 0.7857], ["Er", 0.4901, 0.1173, 0.7524], ["O", 0.2903, 0.7203, 0.3431], ["Si", 0.1705, 0.35, 0.7202], ["Er", 0.1875, 0.2403, 0.5881], ["O", 0.8381, 0.5934, 0.3456], ["O", 0.8031, 0.4544, 0.4306], ["O", 0.0756, 0.3619, 0.3996], ["Si", 0.8651, 0.3516, 0.8482], ["O", 0.8598, 0.2658, 0.8012], ["O", 0.5816, 0.4669, 0.3021], ["O", 0.8688, 0.7272, 0.4298], ["Er", 0.1245, 0.8388, 0.5223], ["Si", 0.5645, 0.8923, 0.4547], ["O", 0.8251, 0.2204, 0.8874], ["O", 0.0494, 0.6445, 0.3965], ["O", 0.3885, 0.9607, 0.6295], ["O", 0.6151, 0.4401, 0.6218], ["Si", 0.5087, 0.9294, 0.6516], ["Si", 0.951, 0.2659, 0.5396], ["O", 0.553, 0.8708, 0.3006], ["Er", 0.748, 0.9117, 0.3293], ["Er", 0.6054, 0.6504, 0.4279], ["Er", 0.2278, 0.6103, 0.4144], ["O", 0.6672, 0.6957, 0.3545], ["Si", 0.3949, 0.0747, 0.5907], ["Er", 0.0608, 0.9669, 0.4072], ["O", 0.0553, 0.3958, 0.7125], ["O", 0.8677, 0.7245, 0.7593], ["O", 0.1226, 0.2251, 0.879], ["Er", 0.3989, 0.7367, 0.7424], ["Si", 0.8897, 0.6085, 0.403], ["O", 0.1079, 0.8425, 0.8069], ["Si", 0.1915, 0.5663, 0.8448], ["H", 0.962, 0.475, 0.2679], ["H", 0.431, 0.0398, 0.1941], ["H", 0.8828, 0.0737, 0.2439], ["H", 0.7287, 0.5972, 0.1911], ["H", 0.2052, 0.3096, 0.8887], ["H", 0.6599, 0.7061, 0.8963], ["H", 0.8402, 0.2422, 0.9212], ["H", 0.3824, 0.0859, 0.8585]]}, "structure_after_r2scan": {"lattice_angstrom": [[11.0, 0.0, 0.0], [-5.5, 9.526, 0.0], [0.0, 0.0, 27.8]], "sites_fractional": [["Mo", 0.1522, 0.7143, 0.0413], ["S", 0.8194, 0.3815, 0.9852], ["S", 0.8185, 0.3813, 0.0975], ["Mo", 0.3186, 0.0475, 0.041], ["S", 0.9862, 0.7149, 0.9849], ["S", 0.9861, 0.7145, 0.0974], ["Mo", 0.1525, 0.2139, 0.0412], ["S", 0.8188, 0.8814, 0.9851], ["S", 0.819, 0.8813, 0.0976], ["Mo", 0.3187, 0.5474, 0.0416], ["S", 0.9855, 0.2143, 0.9858], ["S", 0.9858, 0.214, 0.0976], ["Mo", 0.4849, 0.8807, 0.0418], ["S", 0.1525, 0.5475, 0.9852], ["S", 0.1522, 0.5478, 0.0977], ["Mo", 0.4852, 0.3805, 0.0407], ["S", 0.1521, 0.0474, 0.9848], ["S", 0.1524, 0.0475, 0.0975], ["Mo", 0.6519, 0.7148, 0.0414], ["S", 0.3185, 0.3811, 0.9849], ["S", 0.3193, 0.3802, 0.0974], ["Mo", 0.8184, 0.0473, 0.0415], ["S", 0.4842, 0.7145, 0.9857], ["S", 0.4854, 0.714, 0.098], ["Mo", 0.652, 0.2143, 0.0412], ["S", 0.319, 0.8805, 0.9852], ["S", 0.3182, 0.8814, 0.0977], ["Mo", 0.8196, 0.5484, 0.0412], ["S", 0.4854, 0.2136, 0.9846], ["S", 0.4853, 0.2145, 0.097], ["Mo", 0.9857, 0.8811, 0.0413], ["S", 0.6527, 0.5485, 0.9849], ["S", 0.6513, 0.5467, 0.0968], ["Mo", 0.9857, 0.3813, 0.0417], ["S", 0.651, 0.0463, 0.9854], ["S", 0.652, 0.0481, 0.0978], ["Si", 0.9472, 0.9824, 0.5326], ["Er", 0.1154, 0.0631, 0.2918], ["O", 0.9866, 0.2634, 0.4835], ["O", 0.0169, 0.4713, 0.3026], ["O", 0.5873, 0.2188, 0.3982], ["O", 0.91, 0.0801, 0.2831], ["Si", 0.1766, 0.551, 0.5395], ["O", 0.6839, 0.4519, 0.7697], ["Er", 0.4234, 0.3385, 0.6747], ["Si", 0.4354, 0.0978, 0.2755], ["Si", 0.8305, 0.5567, 0.7441], ["O", 0.9879, 0.6796, 0.2521], ["O", 0.1952, 0.2844, 0.313], ["Si", 0.6515, 0.7176, 0.5367], ["O", 0.946, 0.0538, 0.3751], ["O", 0.3188, 0.5238, 0.8605], ["O", 0.0553, 0.9493, 0.7295], ["Si", 0.7001, 0.3856, 0.6582], ["O", 0.0842, 0.9871, 0.5549], ["O", 0.5655, 0.6749, 0.5859], ["O", 0.0347, 0.4582, 0.8619], ["O", 0.8096, 0.8385, 0.5494], ["O", 0.1608, 0.2108, 0.6775], ["O", 0.6361, 0.0439, 0.4707], ["O", 0.5881, 0.6971, 0.8827], ["O", 0.3376, 0.9889, 0.539], ["O", 0.1956, 0.5466, 0.7847], ["O", 0.8153, 0.7071, 0.1882], ["O", 0.3137, 0.9831, 0.8675], ["Si", 0.4136, 0.6192, 0.6106], ["O", 0.2576, 0.1883, 0.41], ["O", 0.5842, 0.7762, 0.4971], ["O", 0.7627, 0.4046, 0.8521], ["O", 0.5189, 0.2184, 0.8142], ["Si", 0.6172, 0.1351, 0.3553], ["O", 0.3134, 0.3128, 0.5264], ["O", 0.7995, 0.2247, 0.5511], ["Er", 0.0842, 0.7023, 0.3194], ["O", 0.4589, 0.7473, 0.6522], ["Si", 0.0971, 0.5379, 0.7379], ["O", 0.6628, 0.8749, 0.4143], ["Si", 0.487, 0.5852, 0.8421], ["O", 0.4003, 0.8193, 0.4505], ["Si", 0.6208, 0.3839, 0.8226], ["O", 0.1209, 0.2102, 0.7612], ["O", 0.9324, 0.9377, 0.8117], ["Er", 0.4244, 0.0414, 0.4544], ["O", 0.56, 0.2751, 0.4835], ["O", 0.0854, 0.8978, 0.3399], ["O", 0.4486, 0.1278, 0.2183], ["O", 0.7973, 0.7388, 0.2821], ["O", 0.0878, 0.6289, 0.5361], ["O", 0.2038, 0.9189, 0.4535], ["Er", 0.9591, 0.135, 0.8305], ["Si", 0.6996, 0.1789, 0.5972], ["O", 0.3067, 0.6376, 0.5767], ["O", 0.5679, 0.4376, 0.4107], ["Er", 0.0123, 0.2858, 0.3318], ["O", 0.5598, 0.1801, 0.5786], ["O", 0.5785, 0.2708, 0.6933], ["O", 0.5914, 0.1699, 0.3013], ["Si", 0.2554, 0.8577, 0.8286], ["O", 0.0172, 0.9322, 0.2319], ["O", 0.3547, 0.4535, 0.6222], ["O", 0.809, 0.5266, 0.6866], ["Er", 0.8503, 0.1111, 0.4311], ["O", 0.3373, 0.4464, 0.7196], ["Er", 0.2238, 0.3351, 0.4527], ["O", 0.2054, 0.6675, 0.7071], ["Si", 0.9134, 0.7667, 0.2365], ["Er", 0.5241, 0.3722, 0.5456], ["Si", 0.4228, 0.8615, 0.3251], ["O", 0.5006, 0.6654, 0.7927], ["O", 0.3408, 0.1693, 0.6105], ["O", 0.7789, 0.3082, 0.6345], ["O", 0.3827, 0.5188, 0.4118], ["Si", 0.9888, 0.857, 0.7804], ["O", 0.5306, 0.9535, 0.7078], ["Si", 0.6363, 0.3546, 0.4338], ["Si", 0.1606, 0.1114, 0.7258], ["O", 0.4799, 0.9819, 0.3699], ["O", 0.6358, 0.5783, 0.5113], ["O", 0.2352, 0.7175, 0.8557], ["O", 0.9577, 0.5306, 0.7589], ["O", 0.3471, 0.1589, 0.3012], ["O", 0.2299, 0.5277, 0.4889], ["O", 0.9609, 0.1218, 0.5625], ["O", 0.0854, 0.3885, 0.5662], ["Si", 0.7183, 0.608, 0.3217], ["O", 0.3216, 0.1512, 0.7265], ["O", 0.3574, 0.9262, 0.2856], ["O", 0.6494, 0.0229, 0.6192], ["O", 0.9499, 0.0049, 0.4756], ["O", 0.5361, 0.4626, 0.8417], ["O", 0.768, 0.1486, 0.3619], ["Er", 0.3884, 0.3419, 0.349], ["O", 0.3663, 0.8932, 0.7842], ["Er", 0.4843, 0.1047, 0.75], ["O", 0.2909, 0.7192, 0.3442], ["Si", 0.1738, 0.3378, 0.7194], ["Er", 0.1896, 0.2328, 0.587], ["O", 0.8441, 0.5904, 0.3499], ["O", 0.8052, 0.4527, 0.4354], ["O", 0.0914, 0.3707, 0.4003], ["Si", 0.8705, 0.342, 0.847], ["O", 0.8685, 0.259, 0.7995], ["O", 0.5838, 0.4655, 0.3072], ["O", 0.882, 0.7279, 0.4345], ["Er", 0.1265, 0.8323, 0.5192], ["Si", 0.5653, 0.8794, 0.4578], ["O", 0.8334, 0.21, 0.8856], ["O", 0.0548, 0.6383, 0.4001], ["O", 0.3891, 0.9525, 0.6302], ["O", 0.6096, 0.4262, 0.6217], ["Si", 0.5084, 0.9183, 0.6515], ["Si", 0.9542, 0.2571, 0.5385], ["O", 0.5589, 0.8638, 0.3057], ["Er", 0.7539, 0.9057, 0.3323], ["Er", 0.6058, 0.6408, 0.4303], ["Er", 0.2331, 0.6043, 0.4141], ["O", 0.6785, 0.6955, 0.3593], ["Si", 0.3943, 0.0633, 0.5902], ["Er", 0.0696, 0.9673, 0.4096], ["O", 0.0627, 0.3887, 0.7115], ["O", 0.8666, 0.7115, 0.7581], ["O", 0.1234, 0.2206, 0.8742], ["Er", 0.4031, 0.7356, 0.7435], ["Si", 0.8965, 0.6058, 0.4076], ["O", 0.1072, 0.8309, 0.8054], ["Si", 0.1958, 0.5575, 0.8441], ["H", 0.9701, 0.4679, 0.2727], ["H", 0.4415, 0.0562, 0.1968], ["H", 0.8917, 0.0695, 0.249], ["H", 0.7453, 0.6092, 0.189], ["H", 0.2054, 0.2979, 0.888], ["H", 0.6401, 0.6684, 0.903], ["H", 0.8646, 0.2316, 0.9186], ["H", 0.3841, 0.0765, 0.857]]}, "definitions": "The barrier for holes is the channel's valence edge less the insulator's, and that for electrons is the insulator's conduction edge less the channel's. By our own rule, the glass's valence edge passes over one filled level for every 20 anions, which in oxides usually puts it 0.2 to 0.7 eV under the highest, and with nitrogen can put it further. Its conduction edge passes over up to as many empty levels that are spread over fewer than ten atoms.", "run_times": ["r²SCAN and HSE06 on the channel in our DFT code, 2 runs (3 to 12 atoms): 8 to 30 s each on 16 vCPUs (AMD EPYC, Intel Xeon).", "melt, quench and vibrations of the glass with PET-MAD, 6 runs (112 atoms): 2,034 to 2,403 s each on 4 vCPUs (AMD EPYC).", "r²SCAN relaxation of the glass in our DFT code, 6 runs (112 atoms): 150 to 847 s each on 16 vCPUs (AMD EPYC, Intel Xeon).", "levels of the glass in our DFT code, once with HSE06 and twice with dielectric-dependent PBE0, 6 runs (112 atoms): 226 to 433 s each on 16 vCPUs (AMD EPYC).", "melt and quench of the film with PET-MAD, 16 runs (138 atoms): 1,962 to 2,757 s each on 4 vCPUs (AMD EPYC).", "relaxation of the sheet on the film with PET-MAD and D3, 16 runs (174 atoms): 314 to 803 s each on 4 vCPUs (AMD EPYC, Intel Xeon).", "r²SCAN+rVV10 relaxation of the stack in our DFT code, 16 runs (174 atoms): 73 to 427 s each on 16 vCPUs (AMD EPYC, Intel Xeon)."]}